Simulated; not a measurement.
{"formula": "C12H10CdN2O8", "space_group": "P2/c", "property": "point defect", "of": {"defect": "Cl on O's site", "site": ["O", "4g", 0.0405, 0.1951, 0.6095]}, "method": {"name": "HSE06 supercell at one k-point, with the atoms held where r²SCAN+rVV10 left them after a search in PBEsol, and corrected for its size", "program": "VASP 6.6.1, with our DFT code for the band gap and the permittivities, and pydefect 0.10.1 for the correction"}, "notes": ["Charges from +1 to −1 were calculated, in a supercell of 132 atoms whose images lie 11.0 Å apart. There, at one mean-value k-point, away from Γ, VASP relaxed twelve defect structures with PBEsol, and then, with r²SCAN+rVV10, the best at each charge that the defect held. A relaxation stops, often at its first step in the second functional, once it is predicted to gain under 4 meV more in the first or 8 meV in the second, and that gain is counted. One that runs out of steps may have up to 50 meV left. The size correction (after Kumagai and Oba) uses a static permittivity of 4.0 to 4.6 by axis. Of three sites it is on the one that is lowest at a charge of +1, by 0.55 and 1.40 eV in PBEsol. Its other charges were started only there, and on another site its levels may differ. Of the four sites that O has, only three were calculated.", "Only the nearest neighbours are listed, so longer bonds may be left out.", "The remaining notes are on the crystal's structure and ground state.", "The gap in r²SCAN+rVV10 is typically 20 to 30% too narrow, by our tests."], "caution": "Some of these results are doubtful; see the notes after them.", "values": {"host_band_gap_eV": 3.53, "stable_charges": [1, 0], "further_charges_may_be_stable": true, "transition_levels": [{"charges": "+1/0", "above_valence_band_eV": null, "below_conduction_band_eV": null}]}, "structure": {"cell": {"a": 8.299, "b": 7.274, "c": 10.585, "beta": 93.49}, "sites": [["N", "4g", 0.3508, 0.131, 0.1302], ["H", "4g", 0.0816, 0.2535, 0.5337], ["H", "4g", 0.1197, 0.1005, 0.6403], ["H", "4g", 0.2014, 0.071, 0.9725], ["H", "4g", 0.3559, 0.3565, 0.5916], ["H", "4g", 0.3853, 0.2082, 0.8222], ["Cd", "2e", 0, 0.5786, 0.25], ["C", "4g", 0.2555, 0.3874, 0.3465], ["C", "4g", 0.3155, 0.1327, 0.0033], ["C", "4g", 0.4042, 0.2921, 0.3996], ["C", "4g", 0.4191, 0.2116, 0.9226], ["C", "4g", 0.4377, 0.2908, 0.5297], ["C", "4g", 0.488, 0.2137, 0.1806], ["O", "4g", 0.0405, 0.1951, 0.6095], ["O", "4g", 0.1315, 0.388, 0.41], ["O", "4g", 0.253, 0.0512, 0.2042], ["O", "4g", 0.2604, 0.4717, 0.2428]], "relaxed_in": "r²SCAN+rVV10", "starting_structure": "a measured one from the Crystallography Open Database"}, "ground_state": {"method": "r²SCAN+rVV10", "program": "our DFT code", "energy_above_hull_meV_per_atom": 294, "magnetic_order": "none"}, "notes_on_the_results": {"notes": ["VASP then ran HSE06 on two of the defect's structures and on the perfect cell, with the atoms held. Those are the states that were stable in r²SCAN or might become so, and the hybrid hasn't tested any other charge. The valence-band top is the perfect cell's highest level, moved by r²SCAN's step from its k-point to the true top, and the gap of 3.5 eV is HSE06's by our DFT code.", "A carrier is widely spread in the hybrid. In so small a cell its exchange with itself and the size correction then make its level too deep, so that isn't settled.", "As the Fermi level rises through the gap, the defect's charge goes from +1 to 0. (+1/0) isn't settled, and came out 2.88 eV above the valence-band top and 0.65 eV below the conduction-band bottom. No negative state was found to be stable in the gap.", "Counting from the valence-band top, the study from r²SCAN+rVV10's energies, in the same gap, has (+1/0) not settled.", "At a charge of +1, it has 2 H at 1.84 Å, where O had 2 H at 0.99 Å, and 2 H atoms have moved 0.9 Å away from the defect's site. At a charge of 0, with one unpaired electron and 55% of the atoms' spin on six C, one N and one O, it has 2 H at 1.81 to 1.84 Å, where O had 2 H at 0.99 Å, and 2 H atoms have moved 0.8 to 0.9 Å away from the defect's site.", "At a charge of 0, HSE06 leaves a force of 2.3 eV/Å, net of any in the perfect cell, on an atom, so that state might gain up to some tenths of an eV by relaxing. At a charge of 0 a carrier has a wide orbital, which in so small a cell gains up to 0.10 eV too much by exchange with itself, so it may be bound that much less.", "At a charge of −1 the extra electrons spread widely from each of the search's usual starting structures that settled in PBEsol, whose conduction band lies too low. So four distorted starting structures were relaxed again at a k-point where that band lies 0.08 eV higher. None gave a settled structure with those electrons localised in the gap. A DX centre isn't ruled out.", "HSE06 often makes so wide a gap too narrow, by a few tenths of an eV or, in the widest, by over 2 eV, so levels may lie further from one edge or both than is given, and one just inside the true gap may be missed.", "The remaining notes are on the crystal's structure and ground state.", "Its volume ends 6% smaller than in the measured structure from which it began. The calculation leaves out thermal and zero-point expansion."], "on_the_method": {"known_error": "Twenty donors' levels were 0.13 eV from measured ones on average, but the eight deeper than 0.1 eV were 0.3 off and the worst 1.2."}}, "run_times": {"this_property": ["Our DFT code, r²SCAN single point, 2 runs (66 atoms): 14 s (18 k-points) and 15 s (75 k-points) on 16 vCPUs (AMD EPYC).", "Our DFT code, r²SCAN single point with band energies, 4 runs (66 atoms): from 11 s (18 k-points, bands at 10 k-points) to 20 s (18 k-points, bands at 46 k-points) on 16 vCPUs, summing to 62 s.", "Our DFT code, HSE06 single point with band energies (66 atoms, 18 k-points, bands at 3 k-points): 5.5 min on 32 vCPUs (Intel Xeon).", "Our DFT code, r²SCAN DFPT Γ-point phonons, permittivity and Born charges with their ground state (66 atoms, 24 k-points, further k-points of its own for the field's response): 4.6 min on 16 vCPUs (Intel Xeon).", "pydefect, finite-size charge corrections, 12 runs: 2 to 4 s each on 4 vCPUs, summing to 33 s.", "Its runs, timed or not, include those on the perfect crystal, and the semilocal search for the defect's structures."]}}